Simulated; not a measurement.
{"formula": "Rb3NaW2O8", "space_group": "P-3m1", "property": "relaxed structure and formation energy", "method": {"name": "r²SCAN", "program": "dft", "known_error": "On oxides and halides in our tests, it missed measured formation enthalpies by 0.07 eV per atom and volumes by 1% on average. Its competing phases and elements may have used any of our builds. Put on one zero, their energies agreed within 0.13 meV per atom in nine of ten, but about one magnetic run in fifty ended in another state."}, "notes": ["A learned potential took the relaxation's first steps, and DFT finished it. No distortion of lower symmetry was looked for, except any that an order of spins or orbitals brings, so the crystal may be unstable against one.", "The values with spin–orbit coupling rest on a further run, with no atom moved. All the others leave it out.", "The hull is built from a list of measured and predicted phases of these elements, in the same method. Most of those were relaxed by a learned potential and then loosely by DFT, which in a few left the potential's cell as it was.", "In our tests the cohesive energies of 22 transition metals missed by 0.4 eV per atom on average, and a compound carries its elements' errors in proportion.", "A label such as Rb1 counts that element's sites, in the structure's order.", "The formation energy is relative to bcc Rb, bcc Na, bcc W and O₂ molecules.", "Our list of phases has no other structure of this formula, so none was compared.", "In a wide-gap oxide of Ti, V, Nb, Ta, Mo or W, the gap in r²SCAN is typically 0 to 15% below the measured edge of absorption, by our tests."], "values": {"formation_energy_eV_per_atom": -2.357, "energy_above_hull_meV_per_atom": 1, "cohesive_energy_eV_per_atom": 5.36, "band_gap_eV": 5.58, "gap_is_direct": false, "least_direct_gap_eV": 5.62, "density_g_per_cm3": 4.98, "volume_Å3_per_atom": 18.48, "magnetic_order": "none", "formation_energy_with_spin_orbit_eV_per_atom": -2.35, "band_gap_with_spin_orbit_eV": 5.58, "least_direct_gap_with_spin_orbit_eV": 5.59, "dimensions_of_bonding": 3, "is_polar": false, "nearest_neighbours_Å": {"W–O": 1.77, "Na–O": 2.44, "Rb–O": 2.69}, "neighbours": {"Rb1": "12 O (6 at 3.06 and 6 at 3.55 Å)", "Rb2": "10 O (1 at 2.69, 6 at 3.09 and 3 at 3.25 Å)", "Na": "6 O at 2.44 Å [NaO₆ octahedron, angles 84 to 96°]", "W": "4 O (1 at 1.77 and 3 at 1.79 Å) [WO₄ tetrahedron]", "O1": "1 W at 1.77 Å and 4 Rb (1 at 2.69 and 3 at 3.55 Å)", "O2": "1 W at 1.79 Å, 1 Na at 2.44 Å and 4 Rb (1 at 3.06, 2 at 3.09 and 1 at 3.25 Å)"}, "shortest_distances_of_other_pairs_Å": {"Rb–W": 3.44, "Rb–Na": 3.76}, "lowest_mixture_of_other_formulas": [{"formula": "Rb2WO4", "space_group": "C2/m", "share_of_atoms": 0.75, "formation_energy_eV_per_atom": -2.364, "structure_is_from": "the Materials Project"}, {"formula": "Na2WO4", "space_group": "Fd-3m", "share_of_atoms": 0.25, "formation_energy_eV_per_atom": -2.339, "structure_is_from": "the Materials Project"}], "energy_above_that_mixture_meV_per_atom": 1}, "structure": {"cell": {"a": 6.148, "c": 7.902}, "sites": [["Rb", "1a", 0, 0, 0], ["Rb", "2d", "1/3", "2/3", 0.3422], ["Na", "1b", 0, 0, 0.5], ["W", "2d", "1/3", "2/3", 0.7778], ["O", "2d", "1/3", "2/3", 0.0018], ["O", "6i", 0.1771, 0.8229, 0.6958]], "relaxed_in": "r²SCAN", "before_relaxation": {"source": "a calculated one from the Materials Project", "space_group": "P-3m1", "cell": {"a": 6.358, "c": 8.023}, "sites": [["Rb", "1a", 0, 0, 0], ["Rb", "2d", "1/3", "2/3", 0.3314], ["Na", "1b", 0, 0, 0.5], ["W", "2d", "1/3", "2/3", 0.7763], ["O", "2d", "1/3", "2/3", 0.0014], ["O", "6i", 0.1785, 0.8215, 0.6954]]}}, "notes_on_the_results": {"notes": ["Through its 6 O, Na shares corners with 6 W. Through its 4 O, W shares corners with 3 Na. That count leaves out Rb.", "The relaxed crystal is itself among the listed phases, one from the Materials Project, and the Materials Project or the COD lists a sample in its space group.", "No moments survive from a start with parallel spins.", "The band gap is indirect, from M to Γ. The least direct gap lies at Γ."]}, "run_times": {"relaxation_and_ground_state": ["r²SCAN single point, 3 runs (14 atoms): from 7 s (36 k-points) to 12 s (36 k-points, spin-polarised) on 4 vCPUs (AMD EPYC), summing to 29 s.", "r²SCAN relaxation (14 atoms, 36 k-points, 5 steps): 15 s on 4 vCPUs (AMD EPYC).", "r²SCAN single point with band energies, 2 runs (14 atoms, 36 k-points): 8 s (bands at 9 k-points) and 9 s (bands at 38 k-points) on 4 vCPUs (AMD EPYC).", "r²SCAN+SOC single point with band energies (14 atoms, 36 k-points, bands at 6 k-points): 6 s on 16 vCPUs (AMD EPYC).", "Together these used 5.7 vCPU-minutes."]}}